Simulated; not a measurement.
{"formula": "TiGeTe", "space_group": "P4/nmm", "property": "band gap", "method": {"name": "HSE06, without phonons or spin–orbit coupling, but for the values that name the coupling", "program": "dft", "known_error": "In our tests HSE06 closed several narrow gaps, of up to 0.3 eV, and an optical one of 0.75 eV. A zero can also be false where the real crystal has a lower symmetry."}, "notes": ["The calculation keeps the crystal's symmetry, so it could miss a gap that needs orbitals or charges to order, or atoms to pair."], "structure": {"origin_choice": 2, "cell": {"a": 3.633, "c": 9.433}, "sites": [["Ti", "2c", 0.25, 0.25, 0.2154], ["Ge", "2a", 0.75, 0.25, 0], ["Te", "2c", 0.25, 0.25, 0.6545]], "relaxed_in": "r²SCAN+rVV10", "starting_structure": "a calculated one from the Open Quantum Materials Database"}, "values": {"band_gap_eV": 0.0, "band_gap_with_spin_orbit_eV": 0.0}, "ground_state": {"method": "r²SCAN+rVV10", "program": "dft", "energy_above_hull_meV_per_atom": 0, "band_gap_eV": 0.0, "band_gap_with_spin_orbit_eV": 0.0, "magnetic_order": "none"}, "notes_on_the_results": {"notes": ["The valence and conduction bands overlap, by at least 0.51 eV.", "When HSE06 is made self-consistent with spin–orbit coupling, any gap is still under 0.05 eV."]}, "run_times": {"this_property": ["HSE06 single point with band energies (6 atoms, 128 k-points, bands at 8 k-points): 16 s on 16 vCPUs (AMD EPYC).", "HSE06 single point (6 atoms, 128 k-points): 12 s on 16 vCPUs (AMD EPYC).", "HSE06+SOC single point with band energies (6 atoms, 128 k-points, bands at 4 k-points): 2.3 min on 16 vCPUs (AMD EPYC).", "Together these used 44 vCPU-minutes."]}}